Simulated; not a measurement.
{"material": "amorphous SiO₂/largely crystalline HfO₂ with an oxide layer of 75% V and 25% Nb", "family": "dipole layers between amorphous silica and largely crystalline hafnia", "design": {"dopant": "V", "codopant": "Nb", "share": 25}, "added_cations_1e14_per_cm2": {"Nb": 1.81, "V": 5.44}, "method": "Learned potentials made this structure. NEP89 quenched the two films, and PET-MAD relaxed them, and then, with every mass set to 25 u, melted the middle of the stack at 5000 K, held it at 3200 K for 4.5 ps, cooled it to 1400 K in 9 ps and then to 100 K, and relaxed it. r²SCAN at 500 eV (PAW, Γ point, dipole correction) then relaxed it for up to 12 steps, towards 0.12 eV/Å. Atoms tagged 0 stayed where the potentials put them, and those tagged 2 moved as one body. The undoped stacks' and crystalline oxides' values were calculated beforehand in the DFT code, with the same PAW files. A threshold shift is the vacuum step of a blank, which is the same stack with a layer of HfO₂, less this stack's.", "check_against_measurements": "This method missed its check: for six elements, differences between mean shifts were 0.32 V off, where 0.25 was allowed and predicting no change gives 0.44. That supports a large change's direction, and not its size. The other quantities are unchecked. No measured shift was compared for Nb. No measured shift was compared for V.", "limits": "There is no silicon channel, gate metal or fixed charge, and the layer was put at the interface by hand. The potentials have no explicit long-range electrostatics. PET-MAD's energies favour large dipoles more than r²SCAN's do, so it probably exaggerates differences between layers. The slab's free faces can set its gap. The melt's height is fixed by an assumed volume for each oxide, which the added thickness mostly repeats.", "note": "This is one small glass. Its step scatters from glass to glass by 0.6 to 1.2 V, depending on the layer, so only the mean of many is a prediction. A state's shares are as the DFT code divides it among the atoms, and another division would give other shares.", "zero_of_the_shifts": "The blank only adds HfO₂ to HfO₂, which should shift nothing, yet its vacuum step lies 0.26 ± 0.05 V from that of the stack with no layer, for an unknown cause. So the zero of these shifts is unsure by about that much, and those from the blank were mostly more negative than the measured ones.", "threshold_shift_of_all_cells_V": {"mean": -0.271, "standard_error": 0.072, "cells": 125, "mean_from_the_stack_with_no_layer": -0.012}, "r2SCAN": {"vacuum_step_hafnia_less_silica_eV": -2.25, "slab_gap_eV": 1.581, "highest_filled_state_shares": {"O": 0.96, "Si": 0.04, "Hf": 0.0, "Nb": 0.0, "V": 0.0}, "lowest_empty_state_shares": {"O": 0.22, "Si": 0.0, "Hf": 0.02, "Nb": 0.01, "V": 0.75}, "threshold_shift_V": -0.136, "largest_force_left_eV_per_angstrom": 0.073, "dopants": {"Nb": {"effective_coordination_number": 3.93, "oxygen_bond_angstrom": 1.871, "share_of_its_oxygens_on_Si": 0.22, "share_of_its_oxygens_on_Hf": 0.33}, "V": {"effective_coordination_number": 3.85, "oxygen_bond_angstrom": 1.716, "share_of_its_oxygens_on_Si": 0.23, "share_of_its_oxygens_on_Hf": 0.5}}, "Si_O_Si_bridges": 45, "oxygens_on_one_Si": 7, "O_O_bonds": 0}, "structure_from_the_learned_potentials": {"cell_angstrom": [10.5, 10.5, 30.0], "elements": "O Si Si Si O O O Si O O O Si Si O Si O Si Si Si O Si O O Si O O O Si Si O O O O O Si O O Si O O Si O O O O Si O O Si O O O O Si O Si O O O Si Si O O Si O O O O O O O O Hf O O Hf O O O O Hf O O Hf Hf O Hf O O O Hf O Hf O O O O O Hf O Hf O O O Hf O O Hf O O Hf Hf O O Hf O O O O Hf Hf O O O O Hf O Hf O O Hf O O O Hf O O O Hf O Hf O O Hf O O O Nb O O V O O O O V O O O Nb V O O O V O O O V V O O", "tags": "1110001111100100011011100101100111000101100000110010101100000111001000012121221112122112221111122121211122121111212222112211112222121122222211211111111111111111111111111111", "positions_angstrom": [[4.092, 2.652, 11.781], [4.246, 4.245, 11.407], [6.368, 7.452, 9.222], [1.159, 3.825, 6.034], [6.919, 7.622, 6.05], [6.469, 1.469, 6.272], [10.296, 4.234, 10.019], [9.271, 3.727, 11.157], [1.366, 10.039, 10.799], [9.182, 2.184, 16.297], [3.402, 7.921, 10.562], [8.874, 3.632, 6.36], [10.361, 4.846, 8.535], [6.173, 1.445, 10.324], [3.841, 4.795, 5.838], [1.033, 4.197, 7.621], [7.846, 0.888, 6.949], [7.955, 1.115, 10.128], [4.174, 9.296, 10.104], [4.77, 3.497, 5.439], [6.968, 5.657, 11.774], [7.861, 0.023, 11.424], [4.35, 9.895, 14.563], [8.081, 8.376, 6.934], [1.217, 0.791, 8.271], [10.495, 7.637, 16.421], [1.856, 8.238, 7.452], [3.203, 8.739, 14.253], [0.416, 0.003, 9.488], [8.982, 2.022, 6.653], [10.392, 9.069, 8.904], [5.72, 4.647, 11.928], [3.736, 7.644, 13.173], [10.178, 3.188, 12.436], [2.26, 1.358, 7.168], [3.602, 4.779, 7.437], [3.718, 9.927, 8.662], [1.073, 9.168, 12.156], [2.317, 4.683, 5.246], [8.208, 2.686, 10.613], [5.054, 1.344, 11.428], [7.567, 8.204, 8.493], [1.594, 2.268, 6.02], [10.159, 4.002, 5.408], [4.715, 6.122, 5.517], [6.066, 3.047, 6.322], [3.197, 5.446, 11.842], [5.655, 8.712, 9.925], [0.318, 7.854, 7.927], [0.245, 6.421, 8.701], [9.712, 0.878, 10.038], [8.157, 9.908, 6.393], [8.809, 1.114, 13.683], [4.162, 3.597, 8.38], [8.409, 4.944, 11.799], [2.929, 7.064, 11.869], [7.372, 3.883, 5.798], [3.384, 2.216, 7.981], [7.768, 0.681, 8.534], [3.17, 9.232, 7.285], [5.41, 7.195, 6.526], [4.082, 4.211, 9.824], [6.826, 6.439, 10.379], [8.643, 10.235, 12.777], [5.585, 6.609, 8.041], [2.811, 0.039, 6.392], [4.151, 10.497, 11.207], [9.612, 7.793, 6.807], [8.996, 4.578, 7.682], [4.389, 8.449, 6.594], [5.712, 3.369, 7.894], [1.363, 7.551, 11.979], [4.044, 0.067, 24.325], [3.081, 7.848, 15.641], [5.516, 0.068, 22.94], [0.667, 0.222, 20.425], [2.751, 8.824, 24.698], [8.036, 7.066, 22.746], [7.476, 4.336, 16.86], [0.867, 1.801, 14.833], [8.328, 3.239, 20.567], [8.039, 3.567, 22.747], [6.713, 5.406, 21.097], [4.044, 3.567, 24.328], [6.628, 5.32, 23.232], [7.251, 8.647, 20.936], [0.179, 5.165, 19.237], [5.511, 7.068, 22.938], [10.445, 1.817, 24.748], [10.444, 8.818, 24.751], [7.903, 0.076, 20.532], [9.327, 5.014, 20.786], [8.012, 0.58, 16.924], [9.532, 9.679, 19.604], [1.458, 5.509, 21.012], [2.79, 0.068, 22.74], [5.192, 8.816, 24.754], [1.53, 8.868, 21.012], [9.296, 3.567, 24.329], [1.51, 1.892, 21.147], [1.377, 5.322, 23.226], [4.599, 3.903, 17.734], [10.167, 5.307, 17.189], [4.544, 7.806, 20.303], [1.381, 1.819, 23.225], [0.26, 7.07, 22.936], [9.336, 3.604, 18.712], [6.631, 1.817, 23.234], [6.852, 1.824, 21.132], [4.096, 2.368, 20.266], [5.792, 8.554, 19.011], [9.372, 8.446, 17.875], [5.516, 3.568, 22.941], [4.741, 6.644, 17.716], [1.38, 8.82, 23.224], [0.265, 0.069, 22.935], [10.442, 5.319, 24.751], [5.189, 5.319, 24.754], [9.569, 4.304, 15.07], [2.637, 3.582, 20.608], [9.294, 7.068, 24.328], [8.042, 0.061, 22.748], [3.9, 5.261, 20.296], [9.842, 10.23, 16.848], [6.678, 3.621, 19.333], [5.644, 1.854, 19.321], [2.788, 3.57, 22.744], [9.299, 0.065, 24.327], [8.002, 5.32, 24.702], [8.005, 1.82, 24.703], [8.155, 6.764, 20.681], [2.748, 5.324, 24.697], [7.515, 9.213, 17.709], [1.996, 9.524, 13.481], [6.629, 8.818, 23.231], [2.784, 7.077, 22.742], [0.263, 3.57, 22.936], [2.752, 1.82, 24.697], [4.041, 7.07, 24.326], [5.192, 1.817, 24.754], [2.723, 7.17, 20.61], [4.448, 2.334, 15.08], [8.002, 8.817, 24.704], [5.555, 5.293, 19.243], [2.13, 10.166, 16.139], [9.572, 6.834, 14.003], [7.839, 9.216, 13.786], [1.075, 0.856, 16.725], [9.427, 1.507, 20.769], [7.714, 1.31, 18.679], [4.007, 2.615, 16.82], [4.755, 1.28, 17.531], [10.058, 9.489, 12.58], [7.67, 7.286, 15.752], [6.966, 6.824, 19.01], [5.239, 0.868, 14.546], [4.129, 9.1, 17.862], [5.746, 1.133, 12.965], [1.406, 5.811, 15.028], [9.894, 2.59, 14.193], [7.992, 7.488, 14.184], [6.92, 6.618, 13.093], [9.704, 7.059, 19.29], [1.581, 3.853, 18.999], [8.994, 3.9, 16.949], [2.34, 2.451, 16.893], [6.61, 0.73, 15.503], [1.233, 0.597, 18.605], [3.425, 7.667, 17.363], [10.445, 6.152, 15.485], [2.206, 7.176, 18.544], [5.916, 10.395, 19.743]]}, "structure_after_r2SCAN": {"cell_angstrom": [10.5, 10.5, 30.0], "elements": "O Si Si Si O O O Si O O O Si Si O Si O Si Si Si O Si O O Si O O O Si Si O O O O O Si O O Si O O Si O O O O Si O O Si O O O O Si O Si O O O Si Si O O Si O O O O O O O O Hf O O Hf O O O O Hf O O Hf Hf O Hf O O O Hf O Hf O O O O O Hf O Hf O O O Hf O O Hf O O Hf Hf O O Hf O O O O Hf Hf O O O O Hf O Hf O O Hf O O O Hf O O O Hf O Hf O O Hf O O O Nb O O V O O O O V O O O Nb V O O O V O O O V V O O", "tags": "1110001111100100011011100101100111000101100000110010101100000111001000012121221112122112221111122121211122121111212222112211112222121122222211211111111111111111111111111111", "positions_angstrom": [[4.021, 2.625, 11.726], [4.198, 4.225, 11.394], [6.368, 7.444, 9.222], [1.159, 3.825, 6.034], [6.919, 7.622, 6.05], [6.469, 1.469, 6.272], [10.269, 4.236, 10.017], [9.231, 3.71, 11.124], [1.355, 10.052, 10.763], [9.001, 2.143, 16.155], [3.353, 7.884, 10.462], [8.874, 3.632, 6.36], [10.361, 4.846, 8.535], [6.124, 1.444, 10.289], [3.841, 4.795, 5.838], [1.033, 4.197, 7.621], [7.846, 0.888, 6.949], [7.922, 1.102, 10.106], [4.158, 9.264, 10.079], [4.77, 3.497, 5.439], [6.922, 5.618, 11.783], [7.793, -0.056, 11.331], [4.269, 9.885, 14.512], [8.081, 8.376, 6.934], [1.217, 0.791, 8.271], [10.522, 7.586, 16.265], [1.856, 8.238, 7.452], [3.149, 8.736, 14.125], [0.396, 0.014, 9.466], [8.982, 2.022, 6.653], [10.392, 9.069, 8.904], [5.667, 4.621, 11.948], [3.722, 7.674, 13.04], [10.14, 3.139, 12.379], [2.26, 1.358, 7.168], [3.602, 4.779, 7.437], [3.718, 9.927, 8.662], [1.025, 9.156, 12.079], [2.317, 4.683, 5.246], [8.162, 2.667, 10.6], [4.987, 1.322, 11.364], [7.567, 8.204, 8.493], [1.594, 2.268, 6.02], [10.159, 4.002, 5.408], [4.715, 6.122, 5.517], [6.066, 3.047, 6.322], [3.147, 5.429, 11.814], [5.643, 8.686, 9.943], [0.318, 7.854, 7.927], [0.245, 6.421, 8.701], [9.696, 0.878, 10.048], [8.157, 9.908, 6.393], [8.677, 1.065, 13.572], [4.162, 3.597, 8.38], [8.361, 4.906, 11.803], [2.884, 7.046, 11.776], [7.372, 3.883, 5.798], [3.384, 2.216, 7.981], [7.768, 0.681, 8.534], [3.17, 9.232, 7.285], [5.41, 7.195, 6.526], [4.094, 4.234, 9.814], [6.8, 6.441, 10.413], [8.585, 10.186, 12.68], [5.585, 6.609, 8.041], [2.811, 0.039, 6.392], [4.111, 10.457, 11.19], [9.612, 7.793, 6.807], [8.996, 4.578, 7.682], [4.389, 8.449, 6.594], [5.712, 3.369, 7.894], [1.323, 7.538, 11.912], [3.681, 0.012, 24.108], [2.931, 7.792, 15.452], [5.154, 0.013, 22.723], [0.323, 0.145, 20.234], [2.389, 8.769, 24.48], [7.674, 7.011, 22.529], [7.224, 4.273, 16.585], [0.719, 1.669, 14.7], [8.001, 3.163, 20.339], [7.677, 3.512, 22.53], [6.346, 5.377, 20.886], [3.682, 3.512, 24.111], [6.266, 5.265, 23.015], [6.915, 8.587, 20.708], [-0.147, 5.143, 19.072], [5.149, 7.013, 22.721], [10.082, 1.762, 24.531], [10.082, 8.764, 24.534], [7.593, 0.011, 20.315], [8.967, 4.963, 20.586], [7.819, 0.543, 16.829], [9.199, 9.652, 19.353], [1.106, 5.463, 20.808], [2.428, 0.013, 22.523], [4.829, 8.761, 24.536], [1.173, 8.798, 20.816], [8.934, 3.512, 24.112], [1.174, 1.841, 20.926], [1.015, 5.267, 23.009], [4.255, 3.973, 17.474], [9.874, 5.328, 17.027], [4.228, 7.804, 20.132], [1.019, 1.764, 23.008], [-0.102, 7.016, 22.718], [9.019, 3.589, 18.504], [6.269, 1.762, 23.016], [6.517, 1.782, 20.922], [3.765, 2.373, 19.999], [5.492, 8.505, 18.818], [9.033, 8.268, 17.526], [5.154, 3.513, 22.724], [4.448, 6.682, 17.564], [1.018, 8.765, 23.007], [-0.097, 0.014, 22.718], [10.08, 5.264, 24.534], [4.827, 5.264, 24.537], [9.428, 4.269, 14.93], [2.279, 3.529, 20.389], [8.931, 7.013, 24.111], [7.68, 0.006, 22.531], [3.542, 5.244, 20.086], [9.6, 10.098, 16.631], [6.345, 3.588, 19.102], [5.332, 1.807, 19.124], [2.426, 3.515, 22.527], [8.936, 0.01, 24.11], [7.64, 5.265, 24.485], [7.642, 1.765, 24.486], [7.816, 6.709, 20.468], [2.386, 5.269, 24.48], [7.2, 9.218, 17.543], [1.939, 9.529, 13.393], [6.267, 8.763, 23.014], [2.422, 7.022, 22.525], [-0.099, 3.515, 22.719], [2.39, 1.766, 24.48], [3.678, 7.015, 24.109], [4.83, 1.762, 24.537], [2.421, 7.128, 20.41], [4.2, 2.344, 14.852], [7.64, 8.762, 24.487], [5.216, 5.252, 19.053], [1.939, 10.029, 16.064], [9.516, 6.842, 13.852], [7.799, 9.13, 13.693], [0.854, 0.721, 16.577], [9.106, 1.454, 20.602], [7.448, 1.331, 18.538], [3.72, 2.646, 16.59], [4.521, 1.334, 17.292], [10.005, 9.459, 12.504], [7.89, 7.331, 15.837], [6.653, 6.755, 18.789], [5.091, 0.904, 14.451], [3.829, 9.12, 17.705], [5.68, 1.111, 12.895], [1.331, 5.649, 14.995], [9.774, 2.524, 14.097], [7.98, 7.457, 14.163], [6.886, 6.541, 13.159], [9.366, 7.036, 19.074], [1.243, 3.83, 18.775], [8.748, 3.873, 16.736], [2.077, 2.37, 16.731], [6.462, 0.832, 15.41], [0.974, 0.525, 18.443], [3.127, 7.69, 17.197], [10.377, 6.104, 15.379], [1.91, 7.172, 18.364], [5.62, 10.36, 19.523]]}, "run_times": ["melt and quench of 2 cells with the learned potential PET-MAD, 64 runs (172 atoms): 3,737 to 7,446 s each on 4 vCPUs (AMD EPYC, Intel Xeon).", "r²SCAN relaxation, 128 runs (172 atoms): 113 to 1,363 s each on 16 vCPUs (AMD EPYC, Intel Xeon).", "HSE06 single point, 4 runs (172 atoms): 660 to 1,230 s each on 16 vCPUs (AMD EPYC, Intel Xeon)."]}